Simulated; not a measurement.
{"formula": "BaHCl", "space_group": "P4/nmm", "property": "Seebeck coefficient against doping and temperature", "of": {"carriers": "holes"}, "method": {"name": "Boltzmann equation at a constant relaxation time, on HSE06's bands with spin–orbit coupling, as our own script fitted them to its levels and r²SCAN's", "program": "The DFT code and BoltzTraP2 26.3.1", "known_error": "In our only tests with gaps over 1 eV in r²SCAN, on three oxides and TiCoSb, whose gaps reach 2.2 eV, it fell short of all 14 measured coefficients, typically by a third."}, "notes": ["BoltzTraP2 interpolated the bands from 107 k-points that symmetry leaves distinct, and misses further points near the edges by about 2 meV.", "Each mass is that of one parabolic band with as many holes and the same conductivity or Seebeck coefficient.", "The values without an axis are for grains of all orientations side by side.", "While one sign of carrier conducts, the coefficient depends on how the relaxation time changes with energy, and not on its length. The second set of values has scattering in proportion to the density of states, which in doped crystals missed measurements by more, nearly always falling short, and sometimes had the wrong sign.", "Doping only moves the Fermi level in the static crystal's bands, which is crude at 10²¹ per cm³. Phonon drag and polarons are left out, and whether the crystal can be so doped or so heated isn't calculated.", "The remaining notes are on the crystal's structure and ground state.", "The gap in r²SCAN is typically 20 to 30% too narrow, by our tests."], "caution": "Some of these results are doubtful; see the notes after them.", "structure": {"origin_choice": 2, "cell": {"a": 4.401, "c": 7.233}, "sites": [["Ba", "2c", 0.25, 0.25, 0.2075], ["H", "2a", 0.75, 0.25, 0], ["Cl", "2c", 0.25, 0.25, 0.654]], "relaxed_in": "r²SCAN", "starting_structure": "a measured one from the Crystallography Open Database"}, "values": {"net_doping_per_cm3": [1e+18, 1e+19, 1e+20, 1e+21], "seebeck_coefficient_microvolt_per_K": {"300 K": [666, 468, 273, 106], "600 K": [756, 558, 361, 173], "900 K": [805, 607, 409, 214]}, "seebeck_coefficient_with_scattering_by_density_of_states_microvolt_per_K": {"300 K": [610, 412, 220, 58], "600 K": [698, 500, 303, 116], "900 K": [760, 562, 364, 174]}, "seebeck_coefficient_by_axis_microvolt_per_K": {"a": {"300 K": [702, 504, 309, 133], "600 K": [793, 595, 397, 206], "900 K": [836, 638, 440, 244]}, "c": {"300 K": [661, 463, 268, 100], "600 K": [749, 551, 353, 166], "900 K": [798, 599, 401, 207]}}, "conductivity_over_relaxation_time_1e18_per_ohm_m_s": {"300 K": [0.016, 0.16, 1.5, 13], "600 K": [0.011, 0.11, 1.1, 9.6], "900 K": [0.0077, 0.077, 0.76, 6.9]}, "conductivity_over_relaxation_time_by_axis_1e18_per_ohm_m_s": {"a": {"300 K": [0.0028, 0.028, 0.29, 3.1], "600 K": [0.0027, 0.027, 0.27, 2.6], "900 K": [0.0022, 0.022, 0.22, 2.1]}, "c": {"300 K": [0.041, 0.41, 4.0, 32], "600 K": [0.028, 0.28, 2.7, 23], "900 K": [0.019, 0.19, 1.8, 16]}}, "fermi_level_below_the_valence_band_top_eV": {"300 K": [-0.14, -0.08, -0.02, 0.07], "600 K": [-0.34, -0.22, -0.1, 0.03], "900 K": [-0.58, -0.4, -0.22, -0.03]}, "conductivity_mass_in_electron_masses": {"300 K": [1.8, 1.8, 1.9, 2.2], "600 K": [2.5, 2.5, 2.6, 2.9], "900 K": [3.7, 3.7, 3.7, 4.1]}, "seebeck_mass_in_electron_masses": {"300 K": [3.8, 3.8, 3.8, 3.8], "600 K": [3.8, 3.8, 3.8, 3.8], "900 K": [3.7, 3.7, 3.7, 3.6]}, "highest_power_factor_over_relaxation_time_1e10_W_per_m_K2_s": {"300 K": 16, "600 K": 29, "900 K": 32}, "doping_at_that_power_factor_per_cm3": {"300 K": 5e+20, "600 K": 1e+21, "900 K": 1e+21}, "seebeck_coefficient_at_that_power_factor_microvolt_per_K": {"300 K": 155, "600 K": 176, "900 K": 214}, "gap_of_these_bands_eV": 4.51}, "ground_state": {"method": "r²SCAN", "program": "dft", "energy_above_hull_meV_per_atom": 0, "magnetic_order": "none"}, "notes_on_the_results": {"notes": ["The bands are r²SCAN's, corrected by a fit to HSE06's own levels at 59 k-points. Near the edges the fit misses a point that is left out of it by about 1 meV, on average.", "The bands have a gap of 4.51 eV, against a gap of 3.79 eV in r²SCAN with spin–orbit coupling.", "Within 0.3 eV of their top, the valence bands have maxima at Z (one valley) and at R (2 valleys, 0.15 eV lower). Valleys with a barrier of under 15 meV between them count as one.", "The highest power factor is sought among the dopings of 10¹⁷ to 10²¹ per cm³ that give the coefficient the carriers' own sign, and leave the Fermi level within 0.5 eV of the gap. At 900 K it is still rising at one of those limits."]}, "run_times": {"this_property": ["r²SCAN+SOC single point with band energies, 2 runs (6 atoms, 64 k-points): 9 s (bands at 40 k-points) and 11 s (bands at 87 k-points) on 16 vCPUs (AMD EPYC).", "r²SCAN+SOC single point with band energies, 2 runs (6 atoms, 64 k-points): 10 s (bands at 20 k-points) and 13 s (bands at 12 k-points) on 4 vCPUs.", "Gaussian-process model of a hybrid's correction to the bands, 3 runs: 1 to 2 s each on 4 vCPUs (AMD EPYC), summing to 5 s.", "HSE06+SOC single point with band energies, 2 runs (6 atoms, 75 k-points, light settings): 38 s (bands at 27 k-points) and 41 s (bands at 20 k-points) on 16 vCPUs (AMD EPYC).", "BoltzTraP2, band interpolation and Boltzmann transport (6 atoms, 4 bands, 107 irreducible k-points): 5 s on 4 vCPUs (AMD EPYC).", "BoltzTraP2, band interpolation and search for valleys (6 atoms, 4 bands, 107 irreducible k-points): 3 s on 4 vCPUs (AMD EPYC).", "Together these used 29 vCPU-minutes."]}}